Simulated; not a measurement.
{"formula": "Nb3GaCN", "space_group": "P-3m1", "property": "orbital make-up of the electronic states", "method": {"name": "r²SCAN, with Löwdin's projections of the states", "program": "our DFT code", "known_error": "In our tests on 61 crystals, our DFT code and VASP agreed within 0.05 eV on a centre and 1 point on a share nine times in ten, but another choice of orbitals often changes a share by 10 to 60% of itself, and typically moves a centre by 0.1 eV, or by 0.3 for an early metal's d and 0.7 for a metal's p."}, "notes": ["Our DFT code projects the states on free atoms' orbitals, made orthogonal by Löwdin's method, and our own script averages over energy, so counts and shares are approximate.", "A shell's centre is the mean energy of the middle 80% of its filled states, over all its element's atoms, and its marks are the means around their 10% and 90% points. Its count includes its share of the bonds, so a formally empty shell has one too.", "What a shell has below the lowest energy that is counted, as in the 2s bands of N, O and F, is left out, so its count can be short.", "Energies are from the Fermi level, and states are counted down to −12 eV, or −17 for Ga 4s. A shell may have gaps between its marks, so its centre is a mean and needn't be a level. Weight in a distant band can pull a mark far out, and the centre too.", "Densities of states are of both spins, and are converged to about 5%, except beside narrow peaks and in dips. Those at the Fermi level are averaged over about 0.1 eV, so beside a steep edge they take in its tail.", "The rest of the states lies in shells that aren't named, such as most elements' outer s, or in no orbital, as between the atoms. Most metals' empty p shells aren't projected on, so their neighbours' counts and shares take in part of that weight."], "structure": {"cell": {"a": 3.112, "c": 18.849}, "sites": [["Nb", "1a", 0, 0, 0], ["Nb", "1b", 0, 0, 0.5], ["Nb", "2d", "1/3", "2/3", 0.1319], ["Nb", "2d", "1/3", "2/3", 0.3638], ["Ga", "2c", 0, 0, 0.2477], ["C", "2d", "1/3", "2/3", 0.57], ["N", "2d", "1/3", "2/3", 0.9335]], "relaxed_in": "r²SCAN", "starting_structure": "a calculated one from the Open Quantum Materials Database"}, "values": {"filled_shells": {"Nb 4d": {"electrons_per_atom": 3.8, "centre_eV": -3.61, "lower_mark_eV": -7.2, "upper_mark_eV": -0.7}, "Ga 4s": {"electrons_per_atom": 1.1, "centre_eV": -6.65, "lower_mark_eV": -9.1, "upper_mark_eV": -3.5}, "Ga 4p": {"electrons_per_atom": 2.1, "centre_eV": -3.22, "lower_mark_eV": -7.4, "upper_mark_eV": -1.5}, "C 2p": {"electrons_per_atom": 3.2, "centre_eV": -4.66, "lower_mark_eV": -6.2, "upper_mark_eV": -2.5}, "N 2p": {"electrons_per_atom": 4.0, "centre_eV": -6.61, "lower_mark_eV": -8.0, "upper_mark_eV": -4.1}}, "states_at_the_fermi_level_per_eV_per_atom": 0.38, "mean_states_per_eV_per_atom_in_ranges_from_the_fermi_level": {"−1.5 to 0 eV": 0.34, "−0.3 to 0 eV": 0.37, "0 to 0.3 eV": 0.38, "0 to 1.5 eV": 0.64}, "shares_at_the_fermi_level_percent": {"Nb 4d": 80, "N 2p": 7, "Ga 4p": 6, "C 2p": 3, "Ga 4s": 1, "the rest": 3}, "states_at_the_fermi_level_per_eV_per_atom_of_its_element": {"Nb 4d": 0.61, "Ga 4s": 0.029, "Ga 4p": 0.14, "C 2p": 0.073, "N 2p": 0.16}}, "ground_state": {"method": "r²SCAN", "program": "our DFT code", "energy_above_hull_meV_per_atom": 92, "magnetic_order": "none"}, "notes_on_the_results": {"notes": ["Within 1.5 eV of the Fermi level the density of states, per eV and atom and averaged over about 0.1 eV, is highest (1.08) at +1.45 eV. Within 1.5 eV of the Fermi level it is lowest (0.22) at −0.80 eV."]}, "run_times": {"this_property": ["Our DFT code, r²SCAN single point with density of states (12 atoms, 507 k-points, 2,304-point k-mesh for the density of states): 26 s on 16 vCPUs (Intel Xeon)."]}}